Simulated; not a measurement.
{"pair": "O–Hg", "atomic_numbers": [8, 80], "series": ["Short-range repulsion between O and another atom", "Short-range repulsion between Hg and another atom"], "about": "The energy of two neutral atoms as they're pushed together, over that of the separate atoms in the same method. It sets how an ion scatters and slows in plasma etching, sputtering and implantation. Each value is that of the lowest electronic state found with the nuclei at rest. A real collision can be too fast to stay in that state, and can eject electrons, and in a solid the neighbours change the last few eV.", "method": "All-electron calculations in PySCF, spin-unrestricted, with scalar relativity (spin-free X2C), Gaussian nuclei, density fitting and no spin–orbit coupling. The basis is Dyall's uncontracted all-electron triple-zeta one, to which we added even-tempered diffuse functions, and d and f functions in its gaps. It has no counterpoise correction. Of the functionals, r²SCAN is the main one, and only ωB97M-V has a term for dispersion.", "search": "At each distance r²SCAN searched the spins and the numbers of filled σ, π, δ and φ orbitals, in the like double-zeta basis, with real orbitals and the symmetry C2v. It moved one electron at a time, tried the neighbouring distances' configurations and orbitals, and tried opposite spins on the two atoms. The other methods ranked up to twelve of its configurations within 2 eV of its lowest, in that basis. Its own lowest few and each of theirs were then run in the triple-zeta basis, where each method gives its lowest. They all start from r²SCAN's orbitals, so they can miss a state that it puts higher or lacks, as where Hartree–Fock would part the two spins further, or slide into another of the same symmetry. No solution's stability was tested, so one may be a saddle point, and too high. For each free atom, up to eight within 2 eV were run in every method. A d-block atom was also run from every high-spin filling of its s and d orbitals, and of their hybrids. Under about 100 eV, Hartree–Fock then made a like search of its own for the pair, and gives the lower of its two results. MP2 and CCSD(T) weren't run on that search's states.", "correlated_methods": "CCSD(T) is unrestricted MP2 in the triple-zeta basis, plus the difference between CCSD(T) and MP2 in the double-zeta one, without its highest empty orbitals. For the pair it's the lowest over the configurations that are lowest in r²SCAN, ωB97M-V or MP2. A run with an amplitude over 0.6 has broken down, and isn't counted, for the pair or for an atom. CCSD(T) also needs the same Hartree–Fock determinant in both bases. So under 100 eV it isn't given where a jump in the difference between their MP2 correlation energies suggests otherwise, as at about 0.2% of points. MP2 and CCSD(T) correlate the outer 18 of the 88 electrons, and are given only at distances where a gap still lies between those and the rest. In MP2 tests of four heavy pairs that freeze shallow shells, that raised the repulsion by up to 4% at 20 to 110 eV, and by up to 16% at a few eV.", "formulas": "ZBL, Kr–C and Molière aren't calculations of this pair. They're the general screened Coulomb formulas that simulators of sputtering and implantation use, with the last two on Firsov's screening length, as in SDTrimSP's manual (Mutzke et al., report IPP 2019-02).", "numerical_checks": "A sample of 89 pairs was searched again, about twice as widely. Atoms with open d shells are the hardest to search, and there is one such atom in 39 of those pairs, and two in 14. Of the sample's 1845 distances, the second search was over 0.05 eV lower at 5 (at worst by 0.08 eV, for Mg–La at 2.2 Å, or 4% of its energy of 2.11 eV), and the first at 4 (at worst by 0.12 eV, for Br–Zr at 2 Å, or 7.1% of its energy of -1.67 eV). At 24 test geometries of 12 pairs, a much finer grid, exact integrals on the same density, and dropping fewer nearly dependent functions each moved r²SCAN's repulsion by at most 0.004 eV, and at most 0.7%.", "lab_check": "This sort of pair hasn't been checked against measurements, which we have only for pairs of noble gases. Pairs of noble gases missed our check against 26 curves of 14 pairs, which were fitted to the scattering of fast beams between 1954 and 1974, and mostly come from one review (Leonas, Sov. Phys. Usp. 15, 266 (1973)). At the middles of those curves, from 0.4 to 78 eV, r²SCAN's closest approach is off by a mean 5.4% (the mark was 5%, the signed mean is +3.7% and the worst 13%), CCSD(T)'s by 5.4% and the ZBL formula's by 9.7%. In its changes between pairs, of a mean 0.61 Å, r²SCAN is off by 21% (the mark was a third), with the right sign in 219 of the 222 over 0.1 Å.", "free_atoms_in_r²SCAN": {"O": {"spin": 2, "highest_filled_level_eV": -7.9}, "Hg": {"spin": 0, "highest_filled_level_eV": -7.01}}, "energies_eV": [{"distance_Å": 0.2, "r²SCAN": 10009.8, "LDA": 9999.7, "PBE0": 10007.4, "ωB97M-V": 10009.0, "Hartree–Fock": 10008.1, "MP2": 10006.8, "CCSD(T)": 10007.2, "ZBL": 11100.0, "Kr–C": 10331.8, "Molière": 10101.3}, {"distance_Å": 0.25, "r²SCAN": 6206.8, "LDA": 6196.7, "PBE0": 6205.6, "ωB97M-V": 6207.6, "Hartree–Fock": 6210.4, "MP2": 6209.4, "CCSD(T)": 6209.6, "ZBL": 6811.9, "Kr–C": 6338.1, "Molière": 6372.2}, {"distance_Å": 0.3, "r²SCAN": 4013.8, "LDA": 4005.8, "PBE0": 4012.8, "ωB97M-V": 4014.1, "Hartree–Fock": 4016.2, "MP2": 4014.9, "CCSD(T)": 4015.4, "ZBL": 4427.0, "Kr–C": 4116.9, "Molière": 4295.4}, {"distance_Å": 0.35, "r²SCAN": 2694.0, "LDA": 2687.2, "PBE0": 2693.1, "ωB97M-V": 2694.1, "Hartree–Fock": 2695.4, "MP2": 2694.2, "CCSD(T)": 2694.6, "ZBL": 3002.3, "Kr–C": 2785.5, "Molière": 3029.5}, {"distance_Å": 0.4, "r²SCAN": 1880.4, "LDA": 1874.1, "PBE0": 1879.7, "ωB97M-V": 1880.6, "Hartree–Fock": 1882.1, "MP2": 1881.0, "CCSD(T)": 1881.3, "ZBL": 2105.1, "Kr–C": 1944.5, "Molière": 2205.4}, {"distance_Å": 0.45, "r²SCAN": 1352.1, "LDA": 1346.3, "PBE0": 1351.5, "ωB97M-V": 1352.3, "Hartree–Fock": 1354.1, "MP2": 1353.3, "CCSD(T)": 1353.5, "ZBL": 1516.1, "Kr–C": 1392.0, "Molière": 1642.4}, {"distance_Å": 0.5, "r²SCAN": 989.1, "LDA": 983.7, "PBE0": 988.5, "ωB97M-V": 989.2, "Hartree–Fock": 991.1, "MP2": 990.5, "CCSD(T)": 990.7, "ZBL": 1116.1, "Kr–C": 1017.4, "Molière": 1243.8}, {"distance_Å": 0.6, "r²SCAN": 544.5, "LDA": 539.9, "PBE0": 543.8, "ωB97M-V": 544.4, "Hartree–Fock": 545.9, "MP2": 545.3, "CCSD(T)": 545.5, "ZBL": 637.0, "Kr–C": 571.6, "Molière": 739.1}, {"distance_Å": 0.7, "r²SCAN": 311.4, "LDA": 307.5, "PBE0": 310.9, "ωB97M-V": 311.2, "Hartree–Fock": 313.1, "MP2": 311.8, "CCSD(T)": 312.1, "ZBL": 383.0, "Kr–C": 338.3, "Molière": 453.7}, {"distance_Å": 0.8, "r²SCAN": 184.6, "LDA": 181.3, "PBE0": 184.3, "ωB97M-V": 184.5, "Hartree–Fock": 187.1, "MP2": 184.8, "CCSD(T)": 185.4, "ZBL": 239.4, "Kr–C": 208.2, "Molière": 284.7}, {"distance_Å": 0.9, "r²SCAN": 111.8, "LDA": 108.9, "PBE0": 111.7, "ωB97M-V": 111.8, "Hartree–Fock": 114.9, "MP2": 111.9, "CCSD(T)": 112.7, "ZBL": 154.2, "Kr–C": 132.0, "Molière": 181.6}, {"distance_Å": 1.0, "r²SCAN": 67.95, "LDA": 65.31, "PBE0": 67.92, "ωB97M-V": 68.07, "Hartree–Fock": 71.36, "MP2": 67.97, "CCSD(T)": 68.8, "ZBL": 101.7, "Kr–C": 85.49, "Molière": 117.3}, {"distance_Å": 1.1, "r²SCAN": 40.77, "LDA": 38.42, "PBE0": 40.85, "ωB97M-V": 40.99, "Hartree–Fock": 44.32, "MP2": 40.75, "CCSD(T)": 41.6, "ZBL": 68.56, "Kr–C": 56.33, "Molière": 76.58}, {"distance_Å": 1.2, "r²SCAN": 23.84, "LDA": 21.75, "PBE0": 24.01, "ωB97M-V": 24.13, "Hartree–Fock": 27.46, "MP2": 23.78, "CCSD(T)": 24.62, "ZBL": 47.05, "Kr–C": 37.6, "Molière": 50.4}, {"distance_Å": 1.3, "r²SCAN": 13.39, "LDA": 11.52, "PBE0": 13.64, "ωB97M-V": 13.73, "Hartree–Fock": 17.04, "MP2": 13.31, "CCSD(T)": 14.12, "ZBL": 32.82, "Kr–C": 25.36, "Molière": 33.4}, {"distance_Å": 1.4, "r²SCAN": 7.078, "LDA": 5.38, "PBE0": 7.371, "ωB97M-V": 7.43, "Hartree–Fock": 10.71, "MP2": 6.965, "CCSD(T)": 7.741, "ZBL": 23.25, "Kr–C": 17.24, "Molière": 22.27}, {"distance_Å": 1.5, "r²SCAN": 3.374, "LDA": 1.814, "PBE0": 3.694, "ωB97M-V": 3.723, "Hartree–Fock": 6.956, "MP2": 3.24, "CCSD(T)": 3.962, "ZBL": 16.7, "Kr–C": 11.8, "Molière": 14.92}, {"distance_Å": 1.6, "r²SCAN": 1.305, "LDA": -0.143, "PBE0": 1.633, "ωB97M-V": 1.635, "Hartree–Fock": 4.593, "MP2": 1.158, "CCSD(T)": 1.808, "ZBL": 12.14, "Kr–C": 8.119, "Molière": 10.04}, {"distance_Å": 1.8, "r²SCAN": -0.196, "LDA": -1.474, "PBE0": 0.116, "ωB97M-V": 0.072, "Hartree–Fock": 1.762, "MP2": -0.298, "CCSD(T)": 0.13, "ZBL": 6.65, "Kr–C": 3.896, "Molière": 4.601}, {"distance_Å": 2.0, "r²SCAN": -0.568, "LDA": -1.295, "PBE0": -0.303, "ωB97M-V": -0.311, "Hartree–Fock": 0.872, "MP2": -0.056, "CCSD(T)": -0.016, "ZBL": 3.786, "Kr–C": 1.895, "Molière": 2.134}], "closest_approach": {"about": "The turning point of a head-on collision with that energy in the centre-of-mass frame, by interpolating each method's energies.", "values": [{"energy_eV": 1, "distance_Å": {"r²SCAN": 1.624, "LDA": 1.533, "PBE0": 1.655, "ωB97M-V": 1.652, "Hartree–Fock": 1.956, "MP2": 1.611, "CCSD(T)": 1.653, "ZBL": 2.52, "Kr–C": 2.18, "Molière": 2.2}, "formulas'_errors_in_%_of_r²SCAN's_distance": {"ZBL": 55.1, "Kr–C": 34.2, "Molière": 35.4}, "of_the_methods_but_Hartree–Fock": {"spread_in_%_of_r²SCAN's_distance": 7.5, "against_ZBL": "all stop the atoms closer together"}}, {"energy_eV": 3, "distance_Å": {"r²SCAN": 1.514, "LDA": 1.46, "PBE0": 1.527, "ωB97M-V": 1.528, "Hartree–Fock": 1.687, "MP2": 1.509, "CCSD(T)": 1.538, "ZBL": 2.086, "Kr–C": 1.872, "Molière": 1.911}, "formulas'_errors_in_%_of_r²SCAN's_distance": {"ZBL": 37.8, "Kr–C": 23.7, "Molière": 26.2}, "of_the_methods_but_Hartree–Fock": {"spread_in_%_of_r²SCAN's_distance": 5.2, "against_ZBL": "all stop the atoms closer together"}}, {"energy_eV": 10, "distance_Å": {"r²SCAN": 1.347, "LDA": 1.32, "PBE0": 1.352, "ωB97M-V": 1.353, "Hartree–Fock": 1.415, "MP2": 1.346, "CCSD(T)": 1.359, "ZBL": 1.663, "Kr–C": 1.544, "Molière": 1.601}, "formulas'_errors_in_%_of_r²SCAN's_distance": {"ZBL": 23.4, "Kr–C": 14.6, "Molière": 18.8}, "of_the_methods_but_Hartree–Fock": {"spread_in_%_of_r²SCAN's_distance": 2.8, "against_ZBL": "all stop the atoms closer together"}}, {"energy_eV": 30, "distance_Å": {"r²SCAN": 1.158, "LDA": 1.145, "PBE0": 1.159, "ωB97M-V": 1.16, "Hartree–Fock": 1.182, "MP2": 1.158, "CCSD(T)": 1.163, "ZBL": 1.326, "Kr–C": 1.257, "Molière": 1.326}, "formulas'_errors_in_%_of_r²SCAN's_distance": {"ZBL": 14.5, "Kr–C": 8.6, "Molière": 14.5}, "of_the_methods_but_Hartree–Fock": {"spread_in_%_of_r²SCAN's_distance": 1.6, "against_ZBL": "all stop the atoms closer together"}}, {"energy_eV": 100, "distance_Å": {"r²SCAN": 0.923, "LDA": 0.917, "PBE0": 0.922, "ωB97M-V": 0.923, "Hartree–Fock": 0.929, "MP2": 0.923, "CCSD(T)": 0.924, "ZBL": 1.004, "Kr–C": 0.963, "Molière": 1.037}, "formulas'_errors_in_%_of_r²SCAN's_distance": {"ZBL": 8.9, "Kr–C": 4.4, "Molière": 12.4}, "of_the_methods_but_Hartree–Fock": {"spread_in_%_of_r²SCAN's_distance": 0.8, "against_ZBL": "all stop the atoms closer together"}}, {"energy_eV": 300, "distance_Å": {"r²SCAN": 0.707, "LDA": 0.705, "PBE0": 0.707, "ωB97M-V": 0.707, "Hartree–Fock": 0.708, "MP2": 0.707, "CCSD(T)": 0.707, "ZBL": 0.751, "Kr–C": 0.724, "Molière": 0.789}, "formulas'_errors_in_%_of_r²SCAN's_distance": {"ZBL": 6.2, "Kr–C": 2.4, "Molière": 11.5}, "of_the_methods_but_Hartree–Fock": {"spread_in_%_of_r²SCAN's_distance": 0.4, "against_ZBL": "all stop the atoms closer together"}}, {"energy_eV": 1000, "distance_Å": {"r²SCAN": 0.4982, "LDA": 0.4974, "PBE0": 0.4981, "ωB97M-V": 0.4983, "Hartree–Fock": 0.4985, "MP2": 0.4985, "CCSD(T)": 0.4985, "ZBL": 0.519, "Kr–C": 0.503, "Molière": 0.541}, "formulas'_errors_in_%_of_r²SCAN's_distance": {"ZBL": 4.1, "Kr–C": 0.9, "Molière": 8.6}, "of_the_methods_but_Hartree–Fock": {"spread_in_%_of_r²SCAN's_distance": 0.2, "against_ZBL": "all stop the atoms closer together"}}, {"energy_eV": 3000, "distance_Å": {"r²SCAN": 0.336, "LDA": 0.3357, "PBE0": 0.336, "ωB97M-V": 0.336, "Hartree–Fock": 0.3361, "MP2": 0.336, "CCSD(T)": 0.336, "ZBL": 0.3501, "Kr–C": 0.3402, "Molière": 0.3515}, "formulas'_errors_in_%_of_r²SCAN's_distance": {"ZBL": 4.2, "Kr–C": 1.2, "Molière": 4.6}, "of_the_methods_but_Hartree–Fock": {"spread_in_%_of_r²SCAN's_distance": 0.1, "against_ZBL": "all stop the atoms closer together"}}]}, "momentum_transfer_cross_section": {"about": "The classical scattering integral of 1 − cos θ over the impact area, at that energy in the centre-of-mass frame, by our own quadrature. A calculated curve counts only where it's positive, so the pair's attraction is left out. The nuclear stopping is the energy that the moving atom loses to one at rest, integrated over the impact area, and so is that area times half its loss in a head-on collision. It's for the elements' mean masses, and leaves out electronic stopping.", "values": [{"energy_eV": 100, "area_Å²": {"r²SCAN": 3.12, "LDA": 3.08, "PBE0": 3.11, "ωB97M-V": 3.12, "MP2": 3.12, "CCSD(T)": 3.13, "ZBL": 3.76, "Kr–C": 3.45, "Molière": 3.94}, "formulas'_errors_in_%_of_r²SCAN's_area": {"ZBL": 20.6, "Kr–C": 10.6, "Molière": 26.4}, "nuclear_stopping": {"O on Hg": {"energy_in_the_laboratory_eV": 108, "eV_Å²": {"r²SCAN": 46.1, "ZBL": 55.6}}, "Hg on O": {"energy_in_the_laboratory_eV": 1354, "eV_Å²": {"r²SCAN": 578.0, "ZBL": 697.0}}}}, {"energy_eV": 300, "area_Å²": {"r²SCAN": 1.91, "LDA": 1.89, "PBE0": 1.9, "ωB97M-V": 1.9, "MP2": 1.91, "CCSD(T)": 1.91, "ZBL": 2.17, "Kr–C": 2.02, "Molière": 2.38}, "formulas'_errors_in_%_of_r²SCAN's_area": {"ZBL": 13.9, "Kr–C": 5.7, "Molière": 24.7}, "nuclear_stopping": {"O on Hg": {"energy_in_the_laboratory_eV": 324, "eV_Å²": {"r²SCAN": 84.5, "ZBL": 96.3}}, "Hg on O": {"energy_in_the_laboratory_eV": 4061, "eV_Å²": {"r²SCAN": 1060.0, "ZBL": 1210.0}}}}, {"energy_eV": 1000, "area_Å²": {"r²SCAN": 0.991, "LDA": 0.987, "PBE0": 0.99, "ωB97M-V": 0.991, "MP2": 0.992, "CCSD(T)": 0.992, "ZBL": 1.08, "Kr–C": 1.02, "Molière": 1.2}, "formulas'_errors_in_%_of_r²SCAN's_area": {"ZBL": 9.4, "Kr–C": 2.4, "Molière": 20.8}, "nuclear_stopping": {"O on Hg": {"energy_in_the_laboratory_eV": 1080, "eV_Å²": {"r²SCAN": 146.0, "ZBL": 160.0}}, "Hg on O": {"energy_in_the_laboratory_eV": 13538, "eV_Å²": {"r²SCAN": 1840.0, "ZBL": 2010.0}}}}, {"energy_eV": 3000, "area_Å²": {"r²SCAN": 0.48, "LDA": 0.479, "PBE0": 0.48, "ωB97M-V": 0.48, "MP2": 0.48, "CCSD(T)": 0.48, "ZBL": 0.519, "Kr–C": 0.49, "Molière": 0.547}, "formulas'_errors_in_%_of_r²SCAN's_area": {"ZBL": 8.2, "Kr–C": 2.1, "Molière": 14.0}, "nuclear_stopping": {"O on Hg": {"energy_in_the_laboratory_eV": 3239, "eV_Å²": {"r²SCAN": 213.0, "ZBL": 230.0}}, "Hg on O": {"energy_in_the_laboratory_eV": 40613, "eV_Å²": {"r²SCAN": 2670.0, "ZBL": 2890.0}}}}]}, "electronic_states": {"about": "In r²SCAN. The screening is the energy as a share of the bare nuclei's repulsion. The spin is the excess of electrons with one spin over those with the other, or 2S. Where S² is well over S(S + 1), the determinant mixes several spin states, and its spin needn't be the true ground state's. Other methods' spins are given where their lowest configuration's differs. A dipole is positive if the second atom's end is. The next configuration's energy is over the lowest's, and is given only where one that was run lies within 1 eV. It has to differ in its numbers of σ, π, δ or φ electrons, or of doubly filled orbitals.", "values": [{"distance_Å": 0.2, "screening": 0.217, "electrons": "32 σ, 36 π, 16 δ, 4 φ", "spin": 0, "S²": 0.0, "highest_filled_level_eV": -3.84, "dipole_D": 0.13, "starts_tried": 5}, {"distance_Å": 0.25, "screening": 0.168, "electrons": "32 σ, 36 π, 16 δ, 4 φ", "spin": 0, "S²": 0.0, "highest_filled_level_eV": -4.09, "dipole_D": 1.39, "starts_tried": 6}, {"distance_Å": 0.3, "screening": 0.131, "electrons": "32 σ, 36 π, 16 δ, 4 φ", "spin": 0, "S²": 0.0, "highest_filled_level_eV": -6.37, "dipole_D": 1.12, "starts_tried": 5}, {"distance_Å": 0.35, "screening": 0.102, "electrons": "32 σ, 36 π, 16 δ, 4 φ", "spin": 0, "S²": 0.0, "highest_filled_level_eV": -6.87, "dipole_D": 0.39, "starts_tried": 5}, {"distance_Å": 0.4, "screening": 0.0816, "electrons": "32 σ, 36 π, 16 δ, 4 φ", "spin": 0, "S²": 0.0, "highest_filled_level_eV": -6.91, "dipole_D": -0.61, "starts_tried": 5}, {"distance_Å": 0.45, "screening": 0.066, "electrons": "32 σ, 36 π, 16 δ, 4 φ", "spin": 0, "S²": 0.0, "highest_filled_level_eV": -7.18, "dipole_D": -1.74, "starts_tried": 5}, {"distance_Å": 0.5, "screening": 0.0537, "electrons": "32 σ, 36 π, 16 δ, 4 φ", "spin": 0, "S²": 0.0, "highest_filled_level_eV": -6.67, "dipole_D": -1.73, "starts_tried": 5}, {"distance_Å": 0.6, "screening": 0.0354, "electrons": "32 σ, 36 π, 16 δ, 4 φ", "spin": 0, "S²": 0.0, "highest_filled_level_eV": -6.21, "dipole_D": -1.43, "starts_tried": 5}, {"distance_Å": 0.7, "screening": 0.0237, "electrons": "32 σ, 36 π, 16 δ, 4 φ", "spin": 0, "S²": 0.0, "highest_filled_level_eV": -5.96, "dipole_D": -1.85, "starts_tried": 5}, {"distance_Å": 0.8, "screening": 0.016, "electrons": "32 σ, 36 π, 16 δ, 4 φ", "spin": 0, "S²": 0.0, "highest_filled_level_eV": -5.68, "dipole_D": -2.11, "starts_tried": 5}, {"distance_Å": 0.9, "screening": 0.0109, "electrons": "32 σ, 36 π, 16 δ, 4 φ", "spin": 0, "S²": 0.0, "highest_filled_level_eV": -5.49, "dipole_D": -1.9, "starts_tried": 5}, {"distance_Å": 1.0, "screening": 0.00737, "electrons": "32 σ, 36 π, 16 δ, 4 φ", "spin": 0, "S²": 0.0, "highest_filled_level_eV": -5.5, "dipole_D": -1.23, "starts_tried": 5}, {"distance_Å": 1.1, "screening": 0.00487, "electrons": "32 σ, 36 π, 16 δ, 4 φ", "spin": 0, "S²": 0.0, "highest_filled_level_eV": -5.71, "dipole_D": -0.29, "starts_tried": 5}, {"distance_Å": 1.2, "screening": 0.0031, "electrons": "32 σ, 36 π, 16 δ, 4 φ", "spin": 0, "S²": 0.0, "highest_filled_level_eV": -6.0, "dipole_D": 0.7, "starts_tried": 5}, {"distance_Å": 1.3, "screening": 0.00189, "electrons": "32 σ, 36 π, 16 δ, 4 φ", "spin": 0, "S²": 0.0, "highest_filled_level_eV": -6.25, "dipole_D": 1.62, "starts_tried": 5}, {"distance_Å": 1.4, "screening": 0.00108, "electrons": "32 σ, 36 π, 16 δ, 4 φ", "spin": 0, "S²": 0.0, "highest_filled_level_eV": -6.42, "dipole_D": 2.42, "starts_tried": 7}, {"distance_Å": 1.5, "screening": 0.000549, "electrons": "32 σ, 36 π, 16 δ, 4 φ", "spin": 0, "S²": 0.0, "highest_filled_level_eV": -6.48, "dipole_D": 3.09, "starts_tried": 7}, {"distance_Å": 1.6, "screening": 0.000227, "electrons": "32 σ, 36 π, 16 δ, 4 φ", "spin": 0, "S²": 0.0, "highest_filled_level_eV": -6.46, "dipole_D": 3.64, "spin_in_other_methods": {"Hartree–Fock": 2}, "starts_tried": 7}, {"distance_Å": 1.8, "screening": -3.84e-05, "electrons": "32 σ, 36 π, 16 δ, 4 φ", "spin": 0, "S²": 0.0, "highest_filled_level_eV": -6.29, "dipole_D": 4.43, "spin_in_other_methods": {"Hartree–Fock": 2}, "next_configuration_eV": 0.33, "starts_tried": 9}, {"distance_Å": 2.0, "screening": -0.000123, "electrons": "33 σ, 35 π, 16 δ, 4 φ", "spin": 2, "S²": 2.02, "highest_filled_level_eV": -6.4, "dipole_D": 1.69, "spin_in_other_methods": {"LDA": 0, "MP2": 0}, "next_configuration_eV": 0.42, "starts_tried": 11}]}, "convergence_with_the_basis": [{"distance_Å": 0.35, "r²SCAN_eV": {"double_zeta": 2713.8, "triple_zeta": 2694.0, "quadruple_zeta": 2691.7}, "triple_over_quadruple_in_%": 0.1}, {"distance_Å": 0.7, "r²SCAN_eV": {"double_zeta": 318.0, "triple_zeta": 311.4, "quadruple_zeta": 310.1}, "triple_over_quadruple_in_%": 0.4}, {"distance_Å": 1.2, "r²SCAN_eV": {"double_zeta": 24.47, "triple_zeta": 23.84, "quadruple_zeta": 23.76}, "triple_over_quadruple_in_%": 0.3}, {"distance_Å": 1.5, "r²SCAN_eV": {"double_zeta": 3.576, "triple_zeta": 3.374, "quadruple_zeta": 3.356}, "triple_over_quadruple_in_%": 0.6}], "against_VASP": {"about": "How close VASP's PAW files can come. These are other runs than those above: r²SCAN without spin and with Fermi smearing of 0.3 eV, for the pair and its atoms, so that both codes treat spin and occupations alike. The values are free energies. VASP had its PBE-made files, a cubic box of 11 Å and the stated cutoff. Its error is against PySCF with all electrons, and includes those of its frozen cores, its overlapping spheres, its cutoff and its box, and that of PySCF's basis. The box's reached 3.5% in tests with Cs, at 3 eV. VASP's error is given as a percentage only where the all-electron repulsion is over 3 eV. A null is a run that didn't converge or finish, as VASP's may not where its spheres overlap far.", "values": [{"distance_Å": 0.8, "all_electrons_eV": 182.9, "VASP_eV": {"O and Hg at 400 eV": 206.3, "O_h_GW and Hg_sv_GW at 900 eV": 199.5}, "error_in_%": {"O and Hg at 400 eV": 12.8, "O_h_GW and Hg_sv_GW at 900 eV": 9.1}}, {"distance_Å": 0.9, "all_electrons_eV": 110.1, "VASP_eV": {"O and Hg at 400 eV": 130.0, "O_h_GW and Hg_sv_GW at 900 eV": 119.7}, "error_in_%": {"O and Hg at 400 eV": 18.1, "O_h_GW and Hg_sv_GW at 900 eV": 8.8}}, {"distance_Å": 1.0, "all_electrons_eV": 66.21, "VASP_eV": {"O and Hg at 400 eV": 79.88, "O_h_GW and Hg_sv_GW at 900 eV": 71.55}, "error_in_%": {"O and Hg at 400 eV": 20.7, "O_h_GW and Hg_sv_GW at 900 eV": 8.1}}, {"distance_Å": 1.1, "all_electrons_eV": 39.02, "VASP_eV": {"O and Hg at 400 eV": 47.48, "O_h_GW and Hg_sv_GW at 900 eV": 41.79}, "error_in_%": {"O and Hg at 400 eV": 21.7, "O_h_GW and Hg_sv_GW at 900 eV": 7.1}}, {"distance_Å": 1.2, "all_electrons_eV": 22.09, "VASP_eV": {"O and Hg at 400 eV": 27.05, "O_h_GW and Hg_sv_GW at 900 eV": 23.27}, "error_in_%": {"O and Hg at 400 eV": 22.5, "O_h_GW and Hg_sv_GW at 900 eV": 5.3}}, {"distance_Å": 1.3, "all_electrons_eV": 11.64, "VASP_eV": {"O and Hg at 400 eV": 14.49, "O_h_GW and Hg_sv_GW at 900 eV": 12.05}, "error_in_%": {"O and Hg at 400 eV": 24.5, "O_h_GW and Hg_sv_GW at 900 eV": 3.5}}, {"distance_Å": 1.4, "all_electrons_eV": 5.326, "VASP_eV": {"O and Hg at 400 eV": 6.959, "O_h_GW and Hg_sv_GW at 900 eV": 5.474}, "error_in_%": {"O and Hg at 400 eV": 30.7, "O_h_GW and Hg_sv_GW at 900 eV": 2.8}}, {"distance_Å": 1.5, "all_electrons_eV": 1.614, "VASP_eV": {"O and Hg at 400 eV": 2.566, "O_h_GW and Hg_sv_GW at 900 eV": 1.695}}, {"distance_Å": 1.6, "all_electrons_eV": -0.476, "VASP_eV": {"O and Hg at 400 eV": 0.099, "O_h_GW and Hg_sv_GW at 900 eV": -0.416}}, {"distance_Å": 1.8, "all_electrons_eV": -2.076, "VASP_eV": {"O and Hg at 400 eV": -1.84, "O_h_GW and Hg_sv_GW at 900 eV": -2.034}}, {"distance_Å": 2.0, "all_electrons_eV": -2.201, "VASP_eV": {"O and Hg at 400 eV": -2.094, "O_h_GW and Hg_sv_GW at 900 eV": -2.168}}]}, "run_times": ["a free atom's levels in PySCF, in r²SCAN and then Hartree–Fock, to choose its frozen core, 2 runs (1 atoms): 2 to 8 s each on 16 vCPUs (AMD EPYC).", "all-electron runs of a free atom in PySCF: a search of its configurations in r²SCAN, and then LDA, PBE0, ωB97M-V, Hartree–Fock, MP2 and CCSD(T), 2 runs (1 atoms): 7 to 48 s each on 16 vCPUs (AMD EPYC, Intel Xeon).", "all-electron runs of the pair at each distance in PySCF: a search of its configurations in r²SCAN, and then LDA, PBE0, ωB97M-V, Hartree–Fock, MP2 and CCSD(T) (2 atoms): 1,521 s on 32 vCPUs (Intel Xeon).", "a search of the pair's configurations, in all-electron Hartree–Fock in PySCF (2 atoms): 732 s on 16 vCPUs (AMD EPYC).", "all-electron r²SCAN single points without spin in PySCF, of the pair and its atoms (2 atoms): 117 s on 16 vCPUs (AMD EPYC)."]}